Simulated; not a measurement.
{"title": "A matched pair for the selective deposition of Mo: MoCl₅, with no inhibitor, on Rh(111) and on SiO₂", "precursor": "MoCl₅ [molybdenum pentachloride]", "co-reactant": "H₂ [hydrogen]", "series": ["Selective deposition: MoCl₅ [molybdenum pentachloride], with no inhibitor, on two surfaces. The first is each member in turn, and the second is amorphous SiO₂ with 4.1 OH per nm²", "Selective deposition: each precursor, with no inhibitor, on two surfaces. The first is bare Rh(111), and the second is amorphous SiO₂ with 4.1 OH per nm²"], "method": "Plane-wave PAW DFT, on periodic slabs. Learned potentials quenched any glass and proposed the poses and paths, and r²SCAN+rVV10 refined the lowest, so it gives the structures, bond lengths and charges. The other functionals' energies are single points on those structures, with hybrids only where the slab has a gap. A lower pose or path may exist, and only a few sorts of first reaction were searched.", "known_errors": "Such calculations failed our test of whether they predict a measured selectivity. A kinetic rule, which we fixed beforehand, turned their energies into a call of growth on one surface, on the other, or with no selectivity. It was right for 22 of 50 published cases (44%), where always saying “no selectivity” is right for 25. Of the 25 selective cases it got 6 and had 3 backwards, and it called 9 of the other 25 selective. Where all the functionals agreed it was right for 19 of 38. On 24 further cases it got 11, as does that same guess. This tests the slabs, the energies and that rule together, and says nothing of any one energy's accuracy. The simpler comparisons of rates that are given here weren't tested themselves, and neither they nor the methods' agreement should be read as a forecast of whether or where a film grows. Each surface is one small, ideal patch, which is taken to stay as it is. A rate is that of the most reactive site that was found, however scarce, so a face with few such sites can seem as reactive as one with many. Steps, grain boundaries, dirt, later reactions, the precursor's decomposition in the gas and the growth of nuclei are left out, so a ratio of first steps' rates isn't a film's selectivity. This method's transition states missed our check against measurements: r²SCAN+rVV10 put 18 of 19, mostly of small molecules on silicon and metals, lower against the gas than experiments do, and was off by 0.38 eV on average (76% of their mean size, or 3.7 decades in a rate at 250 °C), and rev-vdW-DF2 by 0.30 eV (59%). A second check judged r²SCAN+rVV10's mean errors by pass marks that we fixed beforehand. Its measurements are mostly of small molecules, and its desorptions mostly of weakly bound ones, near 200 K. The 55 free-energy barriers to desorption from metals were 22% off, mostly too high, which passes, but is no better than guessing one value for all (rev-vdW-DF2 was 30% off, mostly too low, and misses). Without Au and Ag r²SCAN+rVV10's error is 32%, which would miss. The 31 on bare oxides and graphite were 18% off, which passes (rev-vdW-DF2 was 29% off, and misses). The 20 prefactors of desorption were 1.5 decades off, mostly too high, which only just passes, but is no better than guessing one value for all. The 16 free-energy barriers to a first reaction on metals were 26% off, mostly too low, which misses (rev-vdW-DF2 was 26% off, mostly too low, and misses). The 14 free-energy barriers to a layer's decomposition on metals were 51% off, mostly too high, which misses, and is no better than guessing one value for all (rev-vdW-DF2 was 50% off, and misses). The worst was four times too high, in a perfect layer that left its fragments no free site, and 3 more layers gave no value. The 10 chances that a precursor reacts at a collision were 4.2 decades off, too high in 8, which misses, and is no better than guessing one value for all (rev-vdW-DF2 was 4.0 decades off, too high in 8, and misses). About half of those references are our estimates from the dose that saturates a face, whereas the calculation is for its best site. The 12 chances that H₂ or CH₄ reacts at a collision with a metal were 1.6 decades off, too high in 12, which passes (rev-vdW-DF2 was 1.0 decades off, too high in 10, and passes). The 43 full layers' densities were 27% off, which misses. On metals the outcome was right for 42 of 43 molecules that react on heating, and 18 of 27 that leave whole, which misses. Another 5 of its slowest cases hadn't ended. No rate was checked for a precursor of Mo, Ru or Hf, on a native oxide, or for any precursor on a layer. The SiO₂ slab isn't in its lowest form. The values here count from the slab as it was prepared, unless they say otherwise.", "definitions": "Energies are electronic ones, in eV, with no zero-point term. A binding energy, a top and a reaction energy count from the surface and the molecule apart, and are negative where they lie lower. A reaction's top is its highest saddle, or what stands in for one, and its products may lie higher still. Its barrier is that top above the whole molecule's bound state, as it's given. No barrier was searched between that state and the gas or a path's start, so the desorption barrier is taken as the binding's size. A reaction's values are those of the site where its path was followed, and its product may lie lower at another. A table of the fastest reaction's rates takes each method's own fastest at each temperature. A star marks what is bound to the surface, and ·H a molecule or ligand that has taken up a hydrogen.", "rates": {"about": "Rates are by transition-state theory, from each named method's energies on r²SCAN+rVV10's structures, with a value for each temperature. The spread is the range of the methods' logarithms. rev-vdW-DF2 and optB88-vdW are close kin, so their agreement shows little. Gases are ideal, with their translation, rigid rotation, symmetry number and spin. Calculated vibrations are r²SCAN+rVV10's harmonic ones, of the whole molecule and of the surface's light atoms that it engages. A small imaginary one counts as real, and any under 50 cm⁻¹ is raised to that. Estimated vibrations come from a rule of ours, which turns a gas's rigid motions into soft vibrations and is fitted to calculated ones, so their prefactors are only typical ones. On 919 calculated states, most of them outside that fit, it misses the free energy's thermal part by 12% on average (about 13-fold in a rate at 280 °C), and by far more with bulky ligands, so it's shifted to match a like calculated state where there is one. Where H₂ meets a precursor's fragment, the estimate for a top or an added product is instead the median of the like calculated ones, which misses those by 7% on average. Every site is taken to cover 0.2 nm², to match the calculated one, to ignore its neighbours and to trap each molecule that strikes it while it's empty. Desorption follows from that by detailed balance. “At once” marks a constant over kT/h, about 10¹³ s⁻¹, where this theory fails and no spread is given. A reaction's rate is how fast an unreacted site is converted for good, if that were its only reaction. A product can fall back until its by-product leaves, or until a further step uses it up, which is assumed to take a second. Only the time that a site spends unreacted is counted, so a rate can exceed that step's. A reaction with no barrier, whose product lies below the bound molecule, is taken straight from the gas, with no wait as that molecule, so its rate is an upper limit. An H atom that splits off an arriving molecule on a metal is assumed not to return. The rate includes the wait for a molecule, so it can't exceed the collisions, and methods that all reach that limit may still differ on the barrier. Tunnelling, other conformers and a weakly bound molecule's free gliding are left out, so the spread isn't the whole error. These are single steps on an ideal face, and not rates of growth.", "celsius": [250, 400, 550], "pressures_Pa": {"precursor": 10, "co-reactant": 100}}, "surfaces": {"Rh(111)": {"is": "bare Rh(111)", "note": "In r²SCAN+rVV10 this slab is slightly lower with weak magnetic moments, which are probably an artefact of the functional.", "work_function_eV": {"r²SCAN+rVV10": 5.22}}, "SiO₂": {"is": "amorphous SiO₂ with 4.1 OH per nm²", "note": "This is one patch of 1.5 nm² of one glass, whose sites differ from each other and from other patches'. It has strained small rings, and hollows about 5 Å deep.", "slab's_band_edges_from_the_vacuum_eV": {"r²SCAN+rVV10": {"highest_filled": -8.15, "lowest_empty": -1.93}, "HSE06-D3(BJ)": {"highest_filled": -9.09, "lowest_empty": -1.75}}}}, "precursor_on_the_clean_surfaces": {"Rh(111)": {"cell": "0.99 nm², 64 atoms before the gas, 3×3 k-points and 510 eV", "whole_molecule": {"held_by": "3 bonds between its Mo and the face's Rh and 6 bonds between its Cl and the face's Rh", "shortest_distances_Å": {"its Mo to the face's Rh": 2.43, "its Cl to the face's Rh": 2.36}, "its_most_stretched_bond": "Mo–Cl, by 16%", "bader_charge_of_the_bound_molecule_e": -0.73, "binding_energy_eV": {"r²SCAN+rVV10": -5.09, "rev-vdW-DF2": -4.32, "optB88-vdW": -4.23, "spread": "0.86 eV (17%)"}, "vibrations": "calculated", "desorption": {"log10_prefactor_per_second_at_400_C": 18.0, "log10_rate_constant_per_second": {"r²SCAN+rVV10": [-29.8, -19.1, -12.4], "rev-vdW-DF2": [-22.4, -13.4, -7.7], "optB88-vdW": [-21.5, -12.7, -7.1], "spread": [8.3, 6.4, 5.3]}}}, "fastest_reaction_by_r²SCAN+rVV10_at_400_C": {"equation": "MoCl₅ → MoCl₄* + Cl*", "doubts": ["Some of these results are doubtful; see the notes after them."], "sort": "scission of its Mo–Cl bond", "lengths_at_its_top_Å": {"Mo–Cl, parting": 3.23}, "bader_charge_of_the_gas's_atoms_at_its_end_e": -0.96, "barrier_eV": {"r²SCAN+rVV10": 0.16, "rev-vdW-DF2": 0.15, "optB88-vdW": 0.15, "spread": "0.01 eV (6%)"}, "top_eV": {"r²SCAN+rVV10": -4.93, "rev-vdW-DF2": -4.17, "optB88-vdW": -4.08, "spread": "0.85 eV (17%)"}, "reaction_energy_eV": {"r²SCAN+rVV10": -5.43, "rev-vdW-DF2": -4.59, "optB88-vdW": -4.5, "spread": "0.93 eV (17%)"}, "vibrations": "calculated", "log10_prefactor_per_second_at_400_C": 12.8, "notes_on_the_results": {"doubts": ["By r²SCAN+rVV10 at 400 °C its product mostly falls back, so its rate rests on the assumed further step, and would be higher if that is quicker, as when its parts move apart on the metal or one of them desorbs.", "Its reaction energy is that of a lower form of the product, to which no way was calculated."]}}, "log10_rate_of_the_fastest_reaction_per_site_per_second": {"r²SCAN+rVV10": [3.2, 2.6, 2.1], "rev-vdW-DF2": [2.6, 2.0, 1.7], "optB88-vdW": [2.6, 2.0, 1.7], "spread": [0.6, 0.6, 0.4]}}, "SiO₂": {"cell": "1.45 nm², 101 atoms before the gas, 1×1 k-points and 540 eV", "whole_molecule": {"held_by": "1 bond between its Mo and the face's O and 1 hydrogen bond between its Cl and the face's H", "shortest_distances_Å": {"its Mo to the face's O": 2.28, "its Cl to the face's H": 2.11}, "bader_charge_of_the_bound_molecule_e": -0.04, "binding_energy_eV": {"r²SCAN+rVV10": -1.08, "rev-vdW-DF2": -0.9, "optB88-vdW": -1.18, "HSE06-D3(BJ)": -1.15, "spread": "0.28 eV (26%)"}, "vibrations": "calculated", "desorption": {"log10_prefactor_per_second_at_400_C": 17.6, "log10_rate_constant_per_second": {"r²SCAN+rVV10": [8.3, 10.4, 11.7], "rev-vdW-DF2": [10.0, 11.7, 12.8], "optB88-vdW": [7.4, 9.7, 11.1], "HSE06-D3(BJ)": [7.6, 9.9, 11.3], "spread": [2.6, 2.0, 1.7]}}}, "fastest_reaction_by_r²SCAN+rVV10_at_400_C": {"equation": "O–H* + MoCl₅ → O–MoCl₄* + HCl", "doubts": ["Some of these results are doubtful; see the notes after them."], "sort": "exchange of its Cl with the face's O–H", "lengths_at_its_top_Å": {"O–H, parting": 1.83, "H–Cl, forming": 1.31, "Mo–O, forming": 1.96}, "barrier_eV": {"r²SCAN+rVV10": 0.66, "rev-vdW-DF2": 0.6, "optB88-vdW": 0.56, "HSE06-D3(BJ)": 0.64, "spread": "0.10 eV (15%)"}, "reaction_energy_with_the_by_product_in_the_gas_eV": {"r²SCAN+rVV10": -0.2, "rev-vdW-DF2": -0.15, "optB88-vdW": -0.4, "HSE06-D3(BJ)": -0.35, "spread": "0.25 eV (125%)"}, "the_same_with_the_product_settled_to_a_lower_form_which_the_rates_do_not_use_eV": {"r²SCAN+rVV10": -0.67, "rev-vdW-DF2": -0.5, "optB88-vdW": -0.65, "HSE06-D3(BJ)": -0.72, "spread": "0.22 eV (33%)"}, "desorption_barrier_of_the_by_product_eV": {"r²SCAN+rVV10": 0.34, "rev-vdW-DF2": 0.31, "optB88-vdW": 0.4, "HSE06-D3(BJ)": 0.37, "spread": "0.09 eV (26%)"}, "vibrations": "calculated", "log10_prefactor_per_second_at_400_C": 13.3, "notes_on_the_results": {"doubts": ["Another proposed path, which might be lower, came to nothing in DFT."]}}, "log10_rate_of_the_fastest_reaction_per_site_per_second": {"r²SCAN+rVV10": [3.1, 2.3, 1.8], "rev-vdW-DF2": [2.2, 1.6, 1.2], "optB88-vdW": [4.1, 3.7, 3.1], "HSE06-D3(BJ)": [3.8, 3.0, 2.4], "spread": [1.9, 2.1, 1.9]}, "other_reactions": [{"equation": "MoCl₅ → MoCl₄* + Cl*", "no_result": "DFT followed it, but its top, its product or its rate was unsound, so its values are left out. As calculated it wasn't clearly faster than those that are given, though it might be."}]}}, "co_reactant_on_the_clean_surface": {"Rh(111)": {"cell": "0.99 nm², 64 atoms before the gas, 3×3 k-points and 510 eV", "doubts": ["Some of these results are doubtful; see the notes after them."], "whole_molecule": {"held_by": "2 bonds between its H and the face's Rh", "shortest_distances_Å": {"its H to the face's Rh": 1.63}, "its_most_stretched_bond": "H–H, by 31%", "bader_charge_of_the_bound_molecule_e": 0.01, "binding_energy_eV": {"r²SCAN+rVV10": -0.64, "rev-vdW-DF2": -0.45, "optB88-vdW": -0.37, "spread": "0.27 eV (42%)"}, "vibrations": "calculated", "desorption": {"log10_prefactor_per_second_at_400_C": 14.0, "log10_rate_constant_per_second": {"r²SCAN+rVV10": [8.4, 9.6, 10.4], "rev-vdW-DF2": [10.2, 11.0, 11.6], "optB88-vdW": [11.0, 11.7, 12.1], "spread": [2.6, 2.1, 1.7]}}}, "fastest_reaction_by_r²SCAN+rVV10_at_400_C": {"equation": "H₂ → H* + H*", "doubts": ["Some of these results are doubtful; see the notes after them."], "sort": "scission of its H–H bond", "bader_charge_of_the_gas's_atoms_at_its_end_e": -0.37, "reaction_energy_eV": {"r²SCAN+rVV10": -1.24, "rev-vdW-DF2": -1.01, "optB88-vdW": -0.87, "spread": "0.37 eV (30%)"}, "vibrations": "calculated", "notes_on_the_results": {"doubts": ["No barrier was found on the path to its product. By r²SCAN+rVV10 at 400 °C its H could return within a second, so its rate holds only if that H is carried off."]}}, "log10_rate_of_the_fastest_reaction_per_site_per_second": {"r²SCAN+rVV10": [6.2, 6.2, 6.1], "rev-vdW-DF2": [6.2, 6.2, 6.1], "optB88-vdW": [6.2, 6.2, 6.1], "spread": [0.0, 0.0, 0.0]}, "notes_on_the_results": {"doubts": ["The bound molecule has a bond far longer than in the gas (H–H, by 31%), so it's only loosely called whole."]}}}, "comparison": {"about": "These are calculated steps on ideal slabs, and no forecast of whether or where a film grows, even where the methods agree. A rule that we built on such steps called 22 of 50 published cases of selective deposition rightly (44%), where always saying “no selectivity” gets 25. What follows comes from the same states as the rates above. The precursor's uptake is how often an empty site gains it for at least a second. Where the bound molecule stays that long, every collision is assumed to count, less any that a calculated saddle before that state turns back. Otherwise it's the collisions times the chance of its likeliest reaction that leaves its central atom there. It has a range where a product can fall back or carry that atom off, or where the whole molecule, if it ignored its neighbours, would fill most sites but leaves within a second, as the further step that uses that state up takes a second or no time. Where r²SCAN+rVV10 has a by-product leave within that second, its calculated exit is the further step, and gives no range.", "log10_of_the_precursor's_uptake_on_Rh(111)_over_that_on_SiO₂": {"r²SCAN+rVV10": [1.0, 1.8, 2.2], "rev-vdW-DF2": [2.0, 2.5, 2.8], "optB88-vdW": [0.0, 0.4, 1.0], "spread": [2.0, 2.1, 1.8]}, "at_400_C": "By r²SCAN+rVV10, on Rh(111) the precursor binds by 5.1 eV and stays, and is assumed to be taken up at every collision, which is an upper limit, as any barrier on its way in is left out. On SiO₂ the precursor is taken up by reacting (O–H* + MoCl₅ → O–MoCl₄* + HCl), at about 10^2 s⁻¹. On SiO₂ that reaction may have an easier way than the one that is given, so the rate may be too low. Its calculated uptake is at least tenfold faster on Rh(111) by r²SCAN+rVV10 and rev-vdW-DF2, but within tenfold on the two by optB88-vdW. It's over 1 s⁻¹ on both by all 3 methods."}, "run_times": {"about": "Measured hours of all the calculations that this pair draws on, most of which other records share. A card is a GPU.", "programs": ["dft", "dft", "PET-MAD-S 1.6.0", "simple-dftd3 1.7"], "r²SCAN+rVV10": {"core_hours": 570.92}, "rev-vdW-DF2": {"core_hours": 15.18}, "optB88-vdW": {"core_hours": 16.65}, "HSE06-D3(BJ)": {"core_hours": 6.76, "card_hours": 0.06}, "ωB97M-V": {"core_hours": 2.57}, "searches, and other runs": {"core_hours": 59.01, "card_hours": 0.05}}}